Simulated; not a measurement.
{"formula": "Cr3Pd2", "space_group": "C2/m", "property": "magnetic ground state among collinear orders", "method": {"name": "r²SCAN", "program": "dft", "known_error": "On metals of V to Ni other than oxides and halides in our tests, it told rightly whether a magnet has a net moment or is an antiferromagnet in 82 of 96, made strong magnets' net moments 14% too large on average, and gave moments to 13 of 22 that have no magnetic order. Its competing phases and elements may have used any of our builds. Put on one zero, their energies agreed within 0.13 meV per atom in nine of ten, but about one magnetic run in fifty ended in another state."}, "notes": ["The moments are spins alone, and a site's is that within a sphere whose radius is about 0.4 of its atom's shortest bond.", "A label such as Cr1 counts that element's sites, in the structure's order.", "r²SCAN puts the magnetic metals Cr, Fe and Co too low in energy beside many of their compounds, so one that has been made can seem unstable, most of all where that element is among its competing phases.", "Plain r²SCAN's moments in the antiferromagnetic metals that we tested were about right where the measured ones are large, but 1 to 2 μB too high where those are about 2 μB or less. Plain r²SCAN also gives moments, small or large, to many metals that have no magnetic order.", "r²SCAN's large moments on Cr made several metals' volumes over 5% too large in our tests."], "caution": "Some of these results are doubtful; see the notes after them.", "values": {"magnetic_order": "antiferromagnetic", "kind_of_order_is_decided_in_this_method": true, "net_moment_μB_per_formula_unit": 0.0, "site_moments_μB": {"Cr1": [2.99, -2.99], "Cr2": [3.14, -3.14], "Pd": [0.05, -0.05]}, "list_of_orders": [{"order": "the ground state's order (spins opposed in all of the Cr1–Cr2 pairs at 2.58 Å, all of the Cr2–Cr2 pairs at 2.68 Å, all at 4.72 Å and none at 4.75 Å)", "energy_meV_per_magnetic_atom": -754}, {"order": "spins opposed in all of the Cr1–Cr2 pairs at 2.58 Å, all of the Cr2–Cr2 pairs at 2.68 Å, none at 4.72 Å and all at 4.75 Å", "energy_meV_per_magnetic_atom": -747}, {"order": "spins opposed in half of the Cr1–Cr2 pairs at 2.58 Å, all of the Cr2–Cr2 pairs at 2.68 Å, half at 4.72 Å and half at 4.75 Å", "energy_meV_per_magnetic_atom": -568}, {"order": "parallel spins", "energy_meV_per_magnetic_atom": 0}]}, "structure": {"cell": {"a": 13.333, "b": 4.02, "c": 2.706, "beta": 95.54}, "sites": [["Cr", "2a", 0, 0, 0], ["Cr", "4i", 0.4031, 0, 0.3141], ["Pd", "4i", 0.1958, 0, 0.2222]], "relaxed_in": "r²SCAN", "starting_structure": "a calculated one from the Open Quantum Materials Database"}, "ground_state": {"method": "r²SCAN", "program": "dft", "energy_above_hull_meV_per_atom": 93}, "notes_on_the_results": {"notes": ["By their coarse meshes of k-points, the list's energies can be several meV off.", "The crystal's relaxation began in space group I4/mmm with 5 atoms in the primitive cell, and didn't keep that symmetry.", "Spins are opposed in all of the Cr1–Cr2 pairs at 2.58 Å and in all of the Cr2–Cr2 pairs at 2.68 Å.", "This is the lowest state found from 37 collinear starts. The list's distances and energies, per Cr, are from rougher runs with fewer k-points, on one structure close to the final one. With the two compared states relaxed and with the full k-points, this state lies 82 meV per Cr below the state that parallel spins led to. Some spins of a parallel start turned over by themselves, so there is no relaxed parallel state to compare with. The list leaves out further states."]}}